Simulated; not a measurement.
{"formula": "Mg2Pt3Al2", "space_group": "R-3m", "property": "orbital make-up of the electronic states", "method": {"name": "r²SCAN, with Löwdin's projections of the states", "program": "our DFT code", "known_error": "In our tests on 61 crystals, our DFT code and VASP agreed within 0.05 eV on a centre and 1 point on a share nine times in ten, but another choice of orbitals often changes a share by 10 to 60% of itself, and typically moves a centre by 0.1 eV, or by 0.3 for an early metal's d and 0.7 for a metal's p."}, "notes": ["Our DFT code projects the states on free atoms' orbitals, made orthogonal by Löwdin's method, and our own script averages over energy, so counts and shares are approximate.", "A shell's centre is the mean energy of the middle 80% of its filled states, over all its element's atoms, and its marks are the means around their 10% and 90% points. Its count includes its share of the bonds, so a formally empty shell has one too.", "Energies are from the Fermi level, and states are counted down to −12 eV, or −17 for Al 3p. A shell may have gaps between its marks, so its centre is a mean and needn't be a level. Weight in a distant band can pull a mark far out, and the centre too.", "Densities of states are of both spins, and are converged to about 5%, except beside narrow peaks and in dips. Those at the Fermi level are averaged over about 0.1 eV, so beside a steep edge they take in its tail.", "The rest of the states lies in shells that aren't named, such as most elements' outer s, or in no orbital, as between the atoms. Most metals' empty p shells aren't projected on, so their neighbours' counts and shares take in part of that weight.", "These states are calculated without spin–orbit coupling, which would split Pt 5d."], "values": {"filled_shells": {"Pt 5d": {"electrons_per_atom": 9.2, "centre_eV": -3.82, "lower_mark_eV": -5.8, "upper_mark_eV": -2.1}, "Al 3p": {"electrons_per_atom": 2.4, "centre_eV": -4.03, "lower_mark_eV": -7.7, "upper_mark_eV": -0.6}}, "states_at_the_fermi_level_per_eV_per_atom": 0.2, "mean_states_per_eV_per_atom_in_ranges_from_the_fermi_level": {"−1.5 to 0 eV": 0.33, "−0.3 to 0 eV": 0.25, "0 to 0.3 eV": 0.19, "0 to 1.5 eV": 0.19}, "shares_at_the_fermi_level_percent": {"Al 3p": 39, "Pt 5d": 25, "the rest": 36}, "states_at_the_fermi_level_per_eV_per_atom_of_its_element": {"Pt 5d": 0.12, "Al 3p": 0.28}}, "structure": {"cell": {"a": 4.293, "c": 21.481}, "sites": [["Mg", "6c", 0, 0, 0.13], ["Pt", "3a", 0, 0, 0], ["Pt", "6c", 0, 0, 0.2593], ["Al", "6c", 0, 0, 0.3823]], "relaxed_in": "r²SCAN", "starting_structure": "a calculated one from the Alexandria database"}, "ground_state": {"method": "r²SCAN", "program": "our DFT code", "energy_above_hull_meV_per_atom": 0, "magnetic_order": "none"}, "notes_on_the_results": {"notes": ["Within 1.5 eV of the Fermi level the density of states, per eV and atom and averaged over about 0.1 eV, is highest (0.42) at −0.50 eV. Within 1.5 eV of the Fermi level it is lowest (0.15) at +0.70 eV."]}, "run_times": {"this_property": ["Our DFT code, r²SCAN single point with density of states (7 atoms, 10×10×10 k-mesh, 18×18×18 k-mesh for the density of states): 17 s on 16 vCPUs (AMD EPYC)."]}}